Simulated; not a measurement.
{"formula": "Sr2CoPtO6", "space_group": "P2_1/c", "property": "magnetic ground state among collinear orders", "method": {"name": "r²SCAN+U (U = 2.3 eV on Co)", "program": "dft", "known_error": "On oxides and halides with a U in our tests, it told rightly whether a magnet has a net moment or is an antiferromagnet in 158 of 184, missed measured ordered moments by 0.3 μB on average, and gave an order to 10 of 11 that really have none. Its competing phases and elements may have used any of our builds. Put on one zero, their energies agreed within 0.13 meV per atom in nine of ten, but about one magnetic run in fifty ended in another state."}, "notes": ["The moments are spins alone, and a site's is that within a sphere whose radius is about 0.4 of its atom's shortest bond.", "A label such as O1 counts that element's sites, in the structure's order.", "The values with spin–orbit coupling rest on a further run, with no atom moved and the spins started along c. All the others leave it out.", "The magnetic orders were compared without spin–orbit coupling, which is strong on Pt, and can change which is lowest."], "caution": "Some of these results are doubtful; see the notes after them.", "structure": {"cell": {"a": 5.638, "b": 5.606, "c": 9.494, "beta": 126.03}, "sites": [["Sr", "4e", 0.2512, 0.021, 0.7499], ["Co", "2a", 0, 0, 0], ["Pt", "2d", 0.5, 0, 0.5], ["O", "4e", 0.1939, 0.0057, 0.2451], ["O", "4e", 0.2538, 0.7192, 0.027], ["O", "4e", 0.3098, 0.2253, 0.0277]], "relaxed_in": "r²SCAN+U (U = 2.3 eV on Co)", "starting_structure": "a calculated one from the Alexandria database"}, "values": {"magnetic_order": "ferromagnetic", "kind_of_order_is_decided_in_this_method": false, "net_moment_μB_per_formula_unit": 5.0, "magnetisation_T": 0.48, "site_moments_μB": {"Co": 2.91, "Pt": 0.42, "O1": 0.24, "O2": 0.19, "O3": 0.2}, "spin_polarisation_at_fermi_level_percent": -99, "whole_band_gap_of_the_insulating_spin_eV": 2.18, "with_spin_orbit": {"sizes_of_spin_moments_μB": {"Co": 2.92, "Pt": 0.33, "O": 0.18}, "net_spin_moment_μB_per_formula_unit": 4.7}, "without_it_on_the_same_k_points": {"sizes_of_spin_moments_μB": {"Co": 2.91, "Pt": 0.42, "O": 0.21}, "net_spin_moment_μB_per_formula_unit": 5.0}, "list_of_orders": [{"order": "parallel spins", "energy_meV_per_magnetic_atom": 0}, {"order": "spins opposed in half of the Co–Pt pairs at 3.84 Å and none at 3.98 Å", "energy_meV_per_magnetic_atom": 5.4}, {"order": "spins opposed in half of the Co–Pt pairs at 3.84 Å, half at 3.98 Å and all of the Co–Co pairs at 5.51 Å (0.2 μB on Pt)", "energy_meV_per_magnetic_atom": 7.2}]}, "ground_state": {"method": "r²SCAN+U", "program": "dft", "energy_above_hull_meV_per_atom": 26}, "notes_on_the_results": {"notes": ["By their coarse meshes of k-points, the list's energies can be several meV off.", "The polarisation is averaged over about 0.1 eV, and is negative since it favours the minority spin.", "The pairs that O bridges at over 140° are Co–O–Pt at 3.84 Å (163°) and 3.98 Å (162 to 163°).", "This is the lowest state found from 19 collinear starts. The list's distances and energies, per Co or Pt atom, are from rougher runs with fewer k-points, on the structure relaxed from parallel spins. With the two compared states relaxed and with the full k-points, the best other state of short period (spins opposed in half of the Co–Pt pairs at 3.84 Å, half at 3.98 Å and none of Co–Co at 5.51 Å) lies 6.0 meV per Co or Pt atom higher. An order that turns over less often, as with two layers up and two down, or unevenly, as with one spin in four, lies closer to parallel spins, at +4.1 meV per Co or Pt atom with the full k-points, but isn't counted as the best other state. At least one more order whose period is longer than the shortest in its direction lies closer too, and isn't counted either. The list leaves out further states, from +7.8 up.", "The electrons with a U may settle in several states, and this is the lowest that a search found in this cell.", "It is a half-metal, with its gap in the majority spin.", "The crystal comes out as a metal with its U, which suits insulators: a U favours moments, and an order of charges or orbitals that would open a gap can be missed."]}}